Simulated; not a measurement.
{"formula": "Mn(NH3)2Cl2", "space_group": "C2/m", "property": "magnetic ground state among collinear orders", "method": {"name": "r²SCAN+U+rVV10 (U = 1.7 eV on Mn)", "program": "dft", "known_error": "On oxides and halides with a U in our tests, it told rightly whether a magnet has a net moment or is an antiferromagnet in 158 of 184, missed measured ordered moments by 0.3 μB on average, and gave an order to 10 of 11 that really have none. Its competing phases and elements may have used any of our builds. Put on one zero, their energies agreed within 0.13 meV per atom in nine of ten, but about one magnetic run in fifty ended in another state."}, "notes": ["The moments are spins alone, and a site's is that within a sphere whose radius is about 0.4 of its atom's shortest bond.", "In our tests on oxides of divalent Mn or Ni, the gap in r²SCAN with a U was mostly too narrow, by up to 1.8 eV."], "caution": "Some of these results are doubtful; see the notes after them.", "values": {"magnetic_order": "antiferromagnetic", "kind_of_order_is_decided_in_this_method": true, "net_moment_μB_per_formula_unit": 0.0, "site_moments_μB": {"Mn": [4.25, -4.25]}, "list_of_orders": [{"order": "the ground state's order (spins opposed in all of the Mn–Mn pairs at 3.80 Å and none at 5.71 Å)", "energy_meV_per_magnetic_atom": -4.1}, {"order": "spins opposed in all of the Mn–Mn pairs at 3.80 Å and half at 5.71 Å", "energy_meV_per_magnetic_atom": -3.4}, {"order": "spins opposed in all of the Mn–Mn pairs at 3.80 Å and all at 5.71 Å", "energy_meV_per_magnetic_atom": -2.6}, {"order": "spins opposed in none of the Mn–Mn pairs at 3.80 Å and all at 5.71 Å", "energy_meV_per_magnetic_atom": -1.5}, {"order": "parallel spins", "energy_meV_per_magnetic_atom": 0}]}, "structure": {"cell": {"a": 8.111, "b": 8.037, "c": 3.802, "beta": 90.69}, "sites": [["Mn", "2a", 0, 0, 0], ["N", "4i", 0.2697, 0, 0.0086], ["H", "4i", 0.3206, 0, 0.7656], ["H", "8j", 0.1822, 0.3986, 0.8651], ["Cl", "4h", 0, 0.2213, 0.5]], "relaxed_in": "r²SCAN+U+rVV10 (U = 1.7 eV on Mn)", "starting_structure": "a calculated one from the Materials Project"}, "ground_state": {"method": "r²SCAN+U+rVV10", "program": "dft", "energy_above_hull_meV_per_atom": 0}, "notes_on_the_results": {"notes": ["By their coarse meshes of k-points, the list's energies can be several meV off.", "The crystal's relaxation began in space group C2 with 11 atoms in the primitive cell, and ended within 0.03 Å of the higher symmetry of space group C2/m.", "Spins are opposed in all of the Mn–Mn pairs at 3.80 Å. The spins form alternating (001) layers, 3.8 Å apart.", "This is the lowest state found from six collinear starts. The list's distances and energies, per Mn, are from rougher runs with fewer k-points, on the structure relaxed from parallel spins. With the two compared states relaxed and with the full k-points, this state lies 4.2 meV per Mn below parallel spins. The list leaves out further states, from −0.9 up."]}}